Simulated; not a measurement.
{"material": "amorphous SiO₂/largely crystalline HfO₂ with an oxide layer of 50% Ge and 50% Ra", "family": "dipole layers between amorphous silica and largely crystalline hafnia", "design": {"dopant": "Ra", "codopant": "Ge", "share": 50}, "added_cations_1e14_per_cm2": {"Ge": 3.63, "Ra": 3.63}, "method": "Learned potentials made this structure. NEP89 quenched the two films, and PET-MAD relaxed them, and then, with every mass set to 25 u, melted the middle of the stack at 5000 K, held it at 3200 K for 4.5 ps, cooled it to 1400 K in 9 ps and then to 100 K, and relaxed it. r²SCAN at 500 eV (PAW, Γ point, dipole correction) then relaxed it for up to 12 steps, towards 0.12 eV/Å. Atoms tagged 0 stayed where the potentials put them, and those tagged 2 moved as one body. The undoped stacks' and crystalline oxides' values were calculated beforehand in the DFT code, with the same PAW files. A threshold shift is the vacuum step of a blank, which is the same stack with a layer of HfO₂, less this stack's.", "check_against_measurements": "This method missed its check: for six elements, differences between mean shifts were 0.32 V off, where 0.25 was allowed and predicting no change gives 0.44. That supports a large change's direction, and not its size. The other quantities are unchecked. No measured shift was compared for Ge. No measured shift was compared for Ra.", "limits": "There is no silicon channel, gate metal or fixed charge, and the layer was put at the interface by hand. The potentials have no explicit long-range electrostatics. PET-MAD's energies favour large dipoles more than r²SCAN's do, so it probably exaggerates differences between layers. The slab's free faces can set its gap. The melt's height is fixed by an assumed volume for each oxide, which the added thickness mostly repeats.", "note": "This is one small glass. Its step scatters from glass to glass by 0.6 to 1.2 V, depending on the layer, so only the mean of many is a prediction. A state's shares are as the DFT code divides it among the atoms, and another division would give other shares.", "zero_of_the_shifts": "The blank only adds HfO₂ to HfO₂, which should shift nothing, yet its vacuum step lies 0.26 ± 0.05 V from that of the stack with no layer, for an unknown cause. So the zero of these shifts is unsure by about that much, and those from the blank were mostly more negative than the measured ones.", "threshold_shift_of_all_cells_V": {"mean": -0.895, "standard_error": 0.082, "cells": 118, "mean_from_the_stack_with_no_layer": -0.644}, "r2SCAN": {"vacuum_step_hafnia_less_silica_eV": -1.267, "slab_gap_eV": 3.859, "highest_filled_state_shares": {"Si": 0.0, "O": 0.95, "Hf": 0.04, "Ge": 0.0, "Ra": 0.0}, "lowest_empty_state_shares": {"Si": 0.07, "O": 0.61, "Hf": 0.03, "Ge": 0.25, "Ra": 0.05}, "threshold_shift_V": -1.134, "largest_force_left_eV_per_angstrom": 0.119, "dopants": {"Ge": {"effective_coordination_number": 3.95, "oxygen_bond_angstrom": 1.749, "share_of_its_oxygens_on_Si": 0.6, "share_of_its_oxygens_on_Hf": 0.4}, "Ra": {"effective_coordination_number": 5.93, "oxygen_bond_angstrom": 2.813, "share_of_its_oxygens_on_Si": 0.3, "share_of_its_oxygens_on_Hf": 0.7}}, "Si_O_Si_bridges": 42, "oxygens_on_one_Si": 12, "O_O_bonds": 0}, "structure_from_the_learned_potentials": {"cell_angstrom": [10.5, 10.5, 29.0], "elements": "Si O O O O O Si Si Si O O Si O O O O Si O Si O O Si Si O O O Si O O Si O O Si Si O Si O Si O O Si Si Si O O O O O Si O O O O O O O O O Si O O O Si O Si O Si O O O Si O Hf Hf Hf O O O O O O O O O O O O Hf Hf Hf O O Hf Hf Hf O Hf Hf O Hf Hf O O O O O Hf O O O Hf Hf O Hf O O O Hf O Hf O O O O O O O O Hf O O O O O O Hf Hf Hf O Hf O O O O O O Ge O Ge Ge O O Ge O O O O O O O Ra Ra Ra Ra", "tags": "11100010111010010101100000010100011110001100100101010010101101101001010122221122211221111112112221212121112211112111221221111222221221212221112211111111111111111111", "positions_angstrom": [[8.44, 4.092, 10.577], [9.048, 5.288, 9.688], [4.094, 10.278, 9.459], [1.648, 9.165, 5.424], [3.771, 7.743, 5.047], [7.476, 1.032, 5.688], [4.237, 2.361, 12.141], [8.667, 5.42, 8.101], [6.963, 4.371, 13.383], [5.123, 1.007, 12.679], [7.326, 3.457, 9.621], [5.131, 8.196, 5.834], [10.062, 9.189, 12.131], [7.151, 5.95, 7.981], [3.136, 3.356, 6.99], [5.617, 6.843, 11.596], [9.757, 3.975, 6.078], [7.828, 4.502, 12.026], [4.71, 3.02, 6.962], [5.439, 3.084, 11.264], [2.013, 4.229, 9.25], [0.182, 9.459, 6.041], [2.316, 7.725, 5.743], [6.136, 0.165, 7.71], [9.752, 8.157, 5.703], [8.655, 4.036, 7.267], [6.038, 0.501, 6.15], [4.434, 9.058, 11.753], [9.465, 2.635, 5.273], [2.479, 4.056, 10.801], [4.958, 1.707, 6.024], [1.26, 6.576, 5.324], [10.224, 6.617, 5.888], [3.445, 9.169, 10.463], [7.695, 5.06, 14.643], [6.009, 2.578, 9.823], [1.688, 4.857, 14.386], [5.891, 5.716, 6.992], [1.317, 1.88, 8.291], [0.708, 3.971, 6.795], [5.724, 10.28, 9.21], [4.528, 5.921, 12.37], [0.189, 0.71, 8.45], [9.818, 6.382, 7.46], [8.432, 1.064, 12.627], [0.458, 9.828, 7.616], [9.933, 0.17, 5.325], [6.354, 1.017, 10.062], [9.016, 1.282, 6.041], [3.03, 2.517, 10.994], [6.062, 6.858, 5.818], [10.38, 0.26, 9.959], [9.345, 1.273, 7.662], [4.539, 5.926, 7.883], [3.482, 7.728, 9.691], [2.402, 7.455, 7.353], [10.057, 5.849, 13.323], [9.585, 5.311, 5.15], [0.538, 10.161, 11.322], [3.608, 5.145, 11.282], [4.741, 8.423, 7.404], [1.974, 9.527, 10.976], [0.582, 4.607, 13.224], [5.104, 2.772, 8.506], [5.944, 8.442, 11.455], [5.697, 9.625, 5.327], [1.774, 3.389, 7.861], [1.203, 4.409, 11.762], [5.662, 4.224, 6.392], [5.473, 4.971, 13.306], [3.788, 7.325, 8.16], [6.292, 8.91, 9.911], [4.45, 4.548, 23.513], [7.95, 9.801, 23.532], [6.2, 1.884, 22.417], [7.95, 0.769, 22.139], [9.993, 7.448, 20.036], [7.167, 0.03, 14.554], [6.202, 8.507, 23.901], [4.451, 3.296, 21.929], [7.954, 8.55, 21.946], [4.504, 4.82, 18.226], [5.825, 9.842, 18.782], [6.198, 5.696, 23.946], [6.197, 0.45, 23.953], [3.198, 5.981, 16.278], [6.126, 1.959, 20.231], [2.804, 6.118, 18.364], [4.521, 8.67, 19.831], [7.939, 3.204, 19.833], [6.137, 7.401, 20.314], [4.45, 0.768, 22.131], [9.678, 6.409, 18.113], [0.781, 3.723, 19.746], [4.449, 9.803, 23.528], [0.95, 0.77, 22.132], [0.95, 4.55, 23.519], [2.128, 0.947, 18.622], [4.452, 8.548, 21.945], [8.749, 9.416, 13.627], [7.948, 4.548, 23.517], [4.053, 2.077, 18.349], [2.7, 0.453, 23.949], [5.338, 0.945, 16.31], [9.673, 8.335, 17.424], [2.55, 2.154, 20.326], [2.702, 7.138, 22.426], [9.696, 3.256, 23.892], [2.013, 0.092, 16.776], [4.558, 7.447, 18.219], [4.289, 3.467, 19.856], [1.202, 8.585, 19.771], [9.703, 8.509, 23.902], [6.059, 6.092, 18.801], [9.659, 2.181, 20.311], [0.721, 1.013, 12.259], [7.95, 6.024, 22.133], [9.699, 1.887, 22.421], [2.826, 7.324, 20.242], [9.701, 7.14, 22.427], [2.702, 5.697, 23.946], [2.955, 9.902, 19.707], [9.31, 4.585, 19.329], [0.477, 10.304, 19.06], [6.29, 4.49, 19.959], [2.701, 3.257, 23.884], [0.945, 3.296, 21.935], [9.701, 0.452, 23.953], [2.7, 1.886, 22.415], [7.949, 3.297, 21.932], [2.671, 4.661, 19.949], [9.7, 5.697, 23.947], [0.952, 6.021, 22.133], [7.634, 2.16, 18.062], [0.95, 8.547, 21.945], [0.696, 9.102, 16.367], [0.95, 9.803, 23.528], [6.201, 7.139, 22.425], [6.199, 3.255, 23.886], [5.846, 1.197, 18.141], [7.677, 6.383, 17.837], [1.02, 2.584, 18.131], [4.451, 6.022, 22.128], [2.7, 8.509, 23.899], [8.484, 7.761, 14.659], [1.692, 7.862, 17.942], [6.741, 1.198, 13.349], [9.883, 5.64, 16.195], [9.064, 6.154, 14.767], [9.861, 2.069, 12.275], [3.592, 2.971, 13.425], [6.831, 2.843, 13.97], [2.427, 6.42, 14.798], [10.003, 10.164, 15.112], [7.046, 8.933, 12.489], [10.242, 3.211, 13.592], [3.612, 6.725, 13.49], [0.944, 5.327, 18.357], [9.583, 2.966, 10.832], [1.532, 7.889, 14.988], [4.033, 3.294, 15.762], [5.061, 9.081, 15.531], [9.638, 2.307, 16.233], [8.421, 9.694, 19.574]]}, "structure_after_r2SCAN": {"cell_angstrom": [10.5, 10.5, 29.0], "elements": "Si O O O O O Si Si Si O O Si O O O O Si O Si O O Si Si O O O Si O O Si O O Si Si O Si O Si O O Si Si Si O O O O O Si O O O O O O O O O Si O O O Si O Si O Si O O O Si O Hf Hf Hf O O O O O O O O O O O O Hf Hf Hf O O Hf Hf Hf O Hf Hf O Hf Hf O O O O O Hf O O O Hf Hf O Hf O O O Hf O Hf O O O O O O O O Hf O O O O O O Hf Hf Hf O Hf O O O O O O Ge O Ge Ge O O Ge O O O O O O O Ra Ra Ra Ra", "tags": "11100010111010010101100000010100011110001100100101010010101101101001010122221122211221111112112221212121112211112111221221111222221221212221112211111111111111111111", "positions_angstrom": [[8.451, 4.105, 10.551], [9.054, 5.311, 9.677], [4.117, 10.298, 9.466], [1.648, 9.165, 5.424], [3.771, 7.743, 5.047], [7.476, 1.032, 5.688], [4.242, 2.365, 12.09], [8.667, 5.42, 8.101], [6.947, 4.449, 13.33], [5.204, 1.049, 12.629], [7.344, 3.463, 9.588], [5.131, 8.196, 5.834], [10.112, 9.259, 12.174], [7.151, 5.95, 7.981], [3.136, 3.356, 6.99], [5.652, 6.848, 11.522], [9.757, 3.975, 6.078], [7.816, 4.526, 11.977], [4.71, 3.02, 6.962], [5.455, 3.115, 11.242], [2.018, 4.27, 9.204], [0.182, 9.459, 6.041], [2.316, 7.725, 5.743], [6.136, 0.165, 7.71], [9.752, 8.157, 5.703], [8.655, 4.036, 7.267], [6.038, 0.501, 6.15], [4.507, 9.076, 11.739], [9.465, 2.635, 5.273], [2.506, 4.08, 10.745], [4.958, 1.707, 6.024], [1.26, 6.576, 5.324], [10.224, 6.617, 5.888], [3.481, 9.184, 10.471], [7.649, 5.236, 14.534], [6.026, 2.595, 9.811], [1.758, 5.001, 14.241], [5.891, 5.716, 6.992], [1.317, 1.88, 8.291], [0.708, 3.971, 6.795], [5.744, 10.298, 9.214], [4.525, 5.979, 12.302], [0.189, 0.71, 8.45], [9.818, 6.382, 7.46], [8.474, 1.175, 12.62], [0.458, 9.828, 7.616], [9.933, 0.17, 5.325], [6.379, 1.036, 10.049], [9.016, 1.282, 6.041], [3.077, 2.55, 10.9], [6.062, 6.858, 5.818], [10.413, 0.246, 9.953], [9.345, 1.273, 7.662], [4.539, 5.926, 7.883], [3.49, 7.749, 9.688], [2.402, 7.455, 7.353], [10.061, 5.897, 13.199], [9.585, 5.311, 5.15], [0.578, 10.197, 11.334], [3.621, 5.177, 11.224], [4.741, 8.423, 7.404], [2.032, 9.563, 11.025], [0.623, 4.688, 13.132], [5.104, 2.772, 8.506], [6.025, 8.438, 11.417], [5.697, 9.625, 5.327], [1.774, 3.389, 7.861], [1.219, 4.43, 11.671], [5.662, 4.224, 6.392], [5.419, 4.978, 13.24], [3.788, 7.325, 8.16], [6.318, 8.918, 9.866], [4.54, 4.645, 23.32], [8.04, 9.897, 23.338], [6.289, 1.98, 22.223], [8.04, 0.865, 21.945], [10.082, 7.52, 19.883], [7.166, 0.042, 14.476], [6.291, 8.603, 23.707], [4.541, 3.392, 21.735], [8.043, 8.647, 21.752], [4.612, 4.895, 18.064], [5.845, 9.986, 18.62], [6.287, 5.792, 23.752], [6.286, 0.546, 23.759], [3.236, 6.101, 16.153], [6.191, 2.079, 20.036], [2.897, 6.187, 18.228], [4.603, 8.774, 19.628], [8.035, 3.275, 19.648], [6.241, 7.535, 20.12], [4.54, 0.864, 21.938], [9.792, 6.424, 17.978], [0.912, 3.747, 19.562], [4.539, 9.899, 23.334], [1.039, 0.866, 21.938], [1.039, 4.646, 23.325], [2.286, 1.015, 18.35], [4.542, 8.644, 21.751], [8.775, 9.484, 13.666], [8.038, 4.644, 23.323], [4.148, 2.17, 18.135], [2.789, 0.549, 23.756], [5.446, 1.202, 16.041], [9.691, 8.302, 17.256], [2.638, 2.223, 20.12], [2.791, 7.235, 22.232], [9.786, 3.353, 23.698], [2.333, 0.122, 16.533], [4.614, 7.51, 18.093], [4.418, 3.534, 19.662], [1.281, 8.674, 19.591], [9.792, 8.605, 23.708], [6.154, 6.184, 18.638], [9.74, 2.21, 20.129], [0.783, 1.085, 12.204], [8.04, 6.12, 21.94], [9.789, 1.983, 22.227], [2.878, 7.416, 20.074], [9.791, 7.236, 22.233], [2.791, 5.793, 23.753], [2.979, 9.987, 19.547], [9.448, 4.627, 19.213], [0.588, 10.262, 18.502], [6.395, 4.599, 19.807], [2.791, 3.353, 23.69], [1.035, 3.393, 21.741], [9.791, 0.548, 23.759], [2.79, 1.982, 22.221], [8.039, 3.393, 21.738], [2.786, 4.728, 19.791], [9.789, 5.793, 23.753], [1.041, 6.118, 21.939], [7.728, 2.24, 17.888], [1.04, 8.643, 21.751], [0.72, 9.263, 16.382], [1.04, 9.9, 23.334], [6.29, 7.235, 22.231], [6.288, 3.351, 23.692], [5.936, 1.294, 17.869], [7.79, 6.291, 17.688], [1.113, 2.596, 17.947], [4.541, 6.118, 21.934], [2.79, 8.605, 23.705], [8.648, 7.822, 14.635], [1.709, 7.866, 17.803], [6.798, 1.295, 13.371], [9.947, 5.569, 16.052], [9.114, 6.191, 14.679], [9.915, 2.133, 12.248], [3.501, 2.812, 13.384], [6.845, 2.942, 13.96], [2.439, 6.573, 14.707], [10.032, 10.297, 15.12], [7.147, 8.901, 12.418], [10.304, 3.294, 13.53], [3.625, 6.848, 13.373], [1.055, 5.338, 18.179], [9.603, 2.991, 10.785], [1.6, 8.074, 14.916], [4.161, 3.559, 15.636], [4.358, 9.688, 14.776], [9.692, 2.51, 16.116], [8.446, 9.742, 19.348]]}, "run_times": ["melt and quench of 2 cells with the learned potential PET-MAD, 64 runs (164 atoms): 2,034 to 4,594 s each on 4 vCPUs (AMD EPYC, Intel Xeon).", "r²SCAN relaxation, 128 runs (164 atoms): 271 to 3,019 s each on 16 vCPUs (AMD EPYC, Intel Xeon).", "HSE06 single point, 4 runs (164 atoms): 438 to 837 s each on 16 vCPUs (AMD EPYC, Intel Xeon)."]}